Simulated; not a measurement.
{"material": "amorphous Al₇₇Ti₂₃ oxide", "nominal_atomic_percent": {"Al": 29.45, "O": 61.76, "Ti": 8.8}, "how_its_cells_were_made": "The learned potential PET-MAD-S 1.6 cooled 6 melts of about 102 atoms (starting temperature 2900 to 3800 K) at 63 to 84 K/ps, with its pressure corrected to DFT's, to 45% of their starting temperature, and then to 300 K in a few ps. VASP, in r²SCAN+rVV10 without spin, then relaxed each glass's atoms and volume at 0 K. Springs kept the hot anions from pairing. So fast a quench leaves more disorder than a real glass has, and the composition may really crystallise or unmix.", "cell": "Number 1 of 6. One cell's values scatter about the glass's.", "atoms_in_the_cell": {"Al": 30, "O": 63, "Ti": 9}, "structure": {"method": "A learned potential's quench, last relaxed in r²SCAN+rVV10 by our DFT code.", "cubic_cell_side_angstrom": 10.308, "positions_angstrom": {"Al": [[3.91, 0.16, 9.9], [8.3, 3.44, 7.19], [6.84, 7.38, 9.42], [6.64, 9.49, 4.53], [5.91, 3.84, 5.36], [1.65, 6.05, 10.18], [0.44, 7.61, 5.68], [2.62, 2.28, 2.94], [1.81, 9.4, 8.52], [8.76, 5.24, 5.15], [6.27, 7.11, 2.29], [1.57, 1.46, 10.04], [5.81, 4.41, 8.43], [4.84, 1.77, 6.58], [4.2, 6.19, 10.05], [4.94, 9.2, 7.14], [2.74, 7.07, 7.18], [6.86, 0.19, 8.84], [3.86, 3.35, 0.45], [0.91, 8.78, 0.98], [8.97, 6.27, 0.95], [0.42, 0.15, 3.89], [8.69, 1.43, 5.08], [9.13, 7.84, 3.35], [0.33, 3.58, 0.9], [8.04, 8.93, 6.82], [9.9, 7.29, 8.56], [9.63, 0.99, 8.68], [2.72, 4.97, 4.89], [9.46, 0.99, 1.66]], "O": [[5.72, 0.56, 7.48], [1.87, 3.57, 6.88], [3.93, 1.03, 2.57], [2.26, 3.29, 4.43], [5.63, 0.08, 10.26], [1.51, 2.46, 1.59], [1.12, 0.7, 8.31], [6.67, 7.99, 0.75], [4.79, 6.45, 1.35], [5.42, 3.61, 9.94], [5.63, 6.11, 8.97], [0.1, 1.19, 5.59], [6.32, 0.5, 3.25], [2.26, 9.99, 0.14], [9.77, 7.72, 1.69], [9.47, 4.69, 6.66], [9.61, 6.62, 4.58], [4.02, 3.31, 2.21], [1.58, 8.4, 7.01], [4.37, 7.52, 6.67], [7.01, 5.31, 5.72], [4.72, 8.89, 2.39], [0.48, 10.07, 2.13], [7.39, 8.53, 3.18], [9.03, 4.09, 3.84], [9.08, 2.85, 1.37], [10.23, 8.87, 4.47], [7.72, 1.68, 9.3], [8.06, 0.03, 1.12], [3.04, 4.86, 0.06], [4.43, 5.05, 5.45], [7.89, 4.79, 0.65], [8.53, 10.02, 8.16], [7.64, 2.69, 5.78], [2.08, 0.83, 4.08], [9.37, 7.74, 6.96], [9.22, 1.14, 3.44], [5.34, 3.39, 7.12], [0.25, 5.33, 0.87], [4.92, 9.68, 5.24], [5.1, 2.27, 4.89], [3.2, 1.22, 6.54], [0.98, 3.26, 9.57], [6.51, 8.66, 8.23], [2.13, 7.36, 1.11], [9.64, 2.53, 7.81], [3.36, 1.87, 9.92], [1.83, 6.21, 5.89], [3.66, 9.51, 8.4], [10.17, 1.03, 0.03], [2.96, 6.84, 8.94], [8.52, 6.9, 9.56], [6.32, 3.93, 3.59], [2.71, 5.74, 3.32], [7.88, 10.23, 5.56], [6.84, 8.04, 5.75], [6.66, 2.55, 1.62], [0.63, 5.84, 8.64], [2.63, 8.46, 3.75], [0.57, 8.41, 9.51], [7.83, 6.15, 2.53], [7.5, 4.16, 8.53], [5.27, 6.91, 3.77]], "Ti": [[6.52, 9.78, 1.59], [3.79, 9.82, 3.71], [0.55, 4.04, 7.92], [5.59, 6.63, 5.47], [3.35, 7.16, 2.56], [5.44, 2.23, 3.0], [7.84, 4.11, 2.55], [1.79, 1.97, 5.81], [7.33, 3.15, 10.3]]}}, "density": {"method": "The volume that VASP's r²SCAN+rVV10 gave after the learned potential's quench.", "known_error": "It was 4% from the measured density (root mean square) in 45 oxide glasses and dense films.", "g_per_cm3": 3.41}, "thermal_conductivity": {"method": "Calculated by the harmonic theory of Allen and Feldman, in r²SCAN+rVV10 without spin, by our plane-wave PAW DFT code. That relaxed the cell's atoms again at its volume, to 0.003 eV/Å, and found its force constants by perturbation theory, at 500 eV and Γ. They were interpolated to 4×4×4 wavevectors, with the long-ranged forces of the Born charges. A mode's diffusivity sums its couplings to the others by the heat flux, and we gave that sum's delta function a Gaussian's standard deviation of 1.4 meV, which is four spacings of the lower half of the modes. The modes have Bose–Einstein statistics, and the structure is frozen at every temperature. Anharmonicity, the long free paths of sound waves, any electrons' heat and a film's interfaces are left out.", "known_error": "It usually reads low, and it failed its check on films. For about 55 bulk oxide glasses at room temperature, it gave a median 0.8 of the measured value, and 0.65 to 1.1 for eight in ten. About a quarter of those were measured as diffusivities, which we multiplied by our own heat capacities. For 19 oxide and nitride films the median was 0.8 too, but that range was 0.5 to 1.6, and it predicted the changes between one laboratory's films no better than assuming none. In–Zn and In–Ga–Zn oxides read 0.45 to 0.75, and no oxide of Hf or Zr could be checked. Other temperatures are nearly unchecked, and the cold values can be much lower still, as Si₃N₄'s was at 100 K.", "cautions": ["Some of these results are doubtful; see the notes after them."], "at_300_k_w_per_m_k": 1.47, "along_x_y_and_z_at_300_k_w_per_m_k": [1.43, 1.46, 1.53], "by_temperature_w_per_m_k": {"100 K": 0.566, "150 K": 0.895, "200 K": 1.15, "250 K": 1.34, "300 K": 1.47, "400 K": 1.65, "500 K": 1.75, "600 K": 1.81}, "notes_on_the_results": {"cautions": ["In this cell, halving or doubling the Gaussian changes the value at 100 K by 13%."]}}, "dielectric_response": {"method": "Perturbation theory in r²SCAN+rVV10 by our DFT code, on a shifted 2×2×2 mesh, with the ions' part from the harmonic modes at Γ. One soft mode can dominate that part in a cell.", "known_error": "These weren't themselves checked against measurements. In 356 oxide cells both constants were a median 2% above those of a method in VASP, whose static constant erred by about 25% against measured oxides. That one was 1.6 to 1.8 times too high for five of nine films with much La or Zr, and only 0.4 to 0.6 of the four highest measured constants, those of Nb₂O₅, SrTa₂O₆, LaLuO₃ and a bismuth borate.", "electronic_dielectric_constant": 3.42, "static_dielectric_constant": 11.3, "mean_born_charges_e": {"Al": 2.96, "O": -2.01, "Ti": 4.17}}, "run_times": ["r²SCAN+rVV10 relaxation, perturbation theory with a field and Allen–Feldman sums in our DFT code (102 atoms): 390 s on 16 vCPUs (AMD EPYC)."]}